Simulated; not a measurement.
{"formula": "BaInBi", "space_group": "P3m1", "property": "band gap under pressure", "method": {"name": "r²SCAN+rVV10, from cells of slightly less and more volume with the shape and atoms relaxed, at 0 K", "program": "dft", "known_error": "In our tests of r²SCAN on nine mostly stiff crystals without moments, the gap's dE/d ln V was on average 1.0 eV from the measured one and its dE/dP 7 meV per GPa, though a soft crystal's error per GPa can be many times that."}, "notes": ["The remaining notes are on the crystal's structure and ground state.", "The ground state's two gaps alone don't show whether spin–orbit coupling has inverted the bands.", "Without spin–orbit coupling, the gap in r²SCAN+rVV10 of a compound of Pb, Bi or Po can be far wider than the real one, as it is in PbTe and Bi₂Te₃.", "With spin–orbit coupling a gap in r²SCAN+rVV10 is usually too narrow, unless the bands are inverted, so it needn't be nearer the real one than the gap without."], "caution": "Some of these results are doubtful; see the notes after them.", "structure": {"cell": {"a": 4.881, "c": 5.402}, "sites": [["Ba", "1a", 0, 0, 0], ["In", "1b", "1/3", "2/3", 0.3742], ["Bi", "1c", "2/3", "1/3", 0.5986]], "relaxed_in": "r²SCAN+rVV10", "starting_structure": "a calculated one from the Alexandria database"}, "values": {"gap_slope_with_pressure_meV_per_GPa": -39.6, "gap_slope_with_log_volume_eV": 1.24, "least_direct_gap_slope_with_log_volume_eV": 0.53, "hydrostatic_bulk_modulus_GPa": 31.2}, "ground_state": {"method": "r²SCAN+rVV10", "program": "dft", "energy_above_hull_meV_per_atom": 48, "band_gap_eV": 0.54, "band_gap_with_spin_orbit_eV": 0.25, "magnetic_order": "none"}, "notes_on_the_results": {"notes": ["With 2% less and more volume (steps of 0.02 in ln V), and the shape and atoms relaxed, the pressure changes by +0.65 and −0.60 GPa, which is a bulk modulus of 31.2 GPa. Each 1% of volume changes a by 0.21% and c by 0.58%.", "The r²SCAN+rVV10 gap changes by −25 meV when squeezed and by +24 meV when stretched, so dE/d ln V is 1.24 eV and dE/dP is −39.6 meV per GPa.", "The least direct gap changes by −11 meV when squeezed and by +10 meV when stretched, so its dE/d ln V is 0.53 eV and its dE/dP is −16.9 meV per GPa.", "A slope of under 1 eV in the volume is within the method's error, so even its sign is unsure.", "Spin–orbit coupling more than halves the gap in r²SCAN+rVV10, so these values, which leave it out, may be far off."]}, "run_times": {"this_property": ["r²SCAN+rVV10 relaxation in a fixed cell, 5 runs (3 atoms, 448 k-points): from 8 s (1 step) to 16 s (4 steps) on 4 vCPUs (AMD EPYC), summing to 57 s.", "r²SCAN+rVV10 single point with band energies, 3 runs (3 atoms, bands at 43 k-points): from 8 s (288 k-points) to 9 s (243 k-points) on 4 vCPUs (AMD EPYC), summing to 25 s.", "Together these used 5.5 vCPU-minutes."]}}